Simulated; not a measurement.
{"property": "adsorption energy", "adsorbate": "F", "adsorbate_name": "fluorine atom", "adsorbate_formula": "F", "surface": "Ir(111), with a quarter layer of O in fcc hollows (2×2)", "series": ["Adsorption of single atoms on Ir(111), with a quarter layer of O in fcc hollows (2×2), changing the element", "Adsorption of the radicals CH3, NH2, OH and F on Ir(111), with a quarter layer of O in fcc hollows (2×2), changing the element", "Adsorption of F on metals with adsorbed O, changing the metal, with its usual cover of O"], "definition": "The energy of the slab with one adsorbate, less those of the relaxed clean slab and the free adsorbate, so that a negative one means binding. It has no zero-point, thermal or spin–orbit term.", "method": "Plane-wave PAW DFT, with a dipole correction and Gaussian smearing of 0.2 eV, extrapolated to none. r²SCAN+rVV10 relaxed the slabs at a cutoff of 570 eV with a shifted 2×2 mesh, and their energies are single points with a shifted 3×3 mesh. rev-vdW-DF2, vdW-DF2 and RPBE each relaxed the lowest structure and its references again, with no search of its own (so a looser form may be lower in it) and with the slab scaled to its own lattice, at 510 eV (570 for vdW-DF2). The free adsorbate is in a box, at Γ with 0.01 eV of smearing. The DFT code's cutoffs are the middle of a smooth edge, and its single points have its search for lower electronic states. The slab's runs have no spin, and that with the adsorbate was tested for a magnetic state.", "slab": "The slab was cut from the bulk crystal, with 4 atomic layers. The lowest 2 are held at the bulk's places. Its cell has 64 Ir and 4 O, and one adsorbate on one side, which is 0.98 per nm².", "search": "The learned potential PET-MAD with D3 and another learned potential proposed poses from 128 starts and 8 further moves. DFT took a few steps in 7 trials, and went on to relax 2. The search didn't look for reactions with the surface or for sites beneath it, which may lie lower. Starts were put in contact, so a barrier may lie between the gas and a structure here.", "known_errors": "This sort of face wasn't checked against measurements. On others r²SCAN+rVV10 mostly bound small adsorbates too strongly, with mean errors of 23% for atoms, radicals and CO on bare metals, 31% for other molecules there and 41% on bare conducting compounds. Against the RPA on its own structures, on Cu, Ru, Mo and TiN, r²SCAN+rVV10 bound molecules more strongly by 0.42 eV on average (44%, in 38 cases), and atoms and radicals by 0.45 eV (12%, in 17). rev-vdW-DF2 did so by 21% and 13%. In 70 random cases, two searches that were at least as thorough as this one differed by over 0.05 eV in five (by up to 1.2 eV, or about 50%), and in a sixth only one of them found a minimum with the molecule whole. So a lower structure is missed in a few per cent or more. In 25 cases, 1.3 to 2 times the area moved the energy by 0.02 eV on average (1%), and 0.19 at most. On ten metallic faces two more held layers moved CO's and O's energies by 0.06 eV on average (2%), and by 0.13 at most. ", "adsorption_energy_eV": {"r²SCAN+rVV10": -3.64, "rev-vdW-DF2": -3.76, "vdW-DF2": -3.51, "RPBE": -3.29}, "agreement": "The 4 functionals agree on the sign. They span 0.47 eV, or 13% of r²SCAN+rVV10's value.", "the_same_from_half_of_F2_eV": {"r²SCAN+rVV10": -2.78, "rev-vdW-DF2": -2.58, "vdW-DF2": -2.6, "RPBE": -2.31}, "in_r²SCAN+rVV10": {"geometry": {"about": "A bond here is a distance within 0.4 Å of the sum of two covalent radii, or 0.3 Å with H.", "binding": "It is bonded to 1 Ir of the surface.", "bonds_to_the_surface": {"adsorbate F to surface Ir": {"ang": [1.94], "bond_index_ICOBI": [0.43]}}, "height_of_its_lowest_F_over_the_outermost_O_ang": 0.73, "largest_move_in_the_slab_but_for_H_ang": {"Ir": 0.05}, "shortest_distance_to_its_periodic_images_ang": 10.84}, "parts_of_the_energy_eV": {"straining_the_slab": 0.04, "joining_the_two_in_those_shapes": -3.68}, "rVV10's_term_within_the_whole_eV": -0.1, "bader_charges_e": {"net_on_the_adsorbate's_atoms": -0.58, "at_its_closest_bonds_before_and_after": {"surface Ir": [-0.06, 0.33]}}, "work_function_clean_and_covered_eV": [5.76, 6.13], "d_band_centre_of_the_clean_site_from_the_fermi_level_eV": {"Ir": -2.27}, "moments_muB": {"free_adsorbate": 1.0, "clean_slab": 0.0, "slab_with_the_adsorbate": 0.0, "of_which_on_the_adsorbate_by_hirshfeld": 0.0}, "vibrations": {"about": "Harmonic and unscaled. The slab is fixed. Modes against the surface are rough, and those under 100 cm⁻¹ aren't listed.", "adsorbed_per_cm": [531, 134, 134], "change_of_zero_point_energy_on_adsorption_eV": 0.05}, "other_relaxed_structures": [{"binding": "It is bonded to 2 Ir of the surface. Within the slab 2 Ir–O bonds opened and 2 Ir–O bonds formed.", "closest_bonds": ["adsorbate F to surface Ir (which had 1 O among its neighbours), 2.19 Å", "adsorbate F to surface Ir (which had 1 O among its neighbours), 2.21 Å"], "energy_from_the_same_zero_eV": -2.97}], "structure": {"about": "In Å, from the slab's nearest atom, with z along the outward normal.", "cell_ang": [[10.844, 0.0, 0.0], [-5.422, 9.391, 0.0], [0.0, 0.0, 25.0]], "adsorbate": ["F -0.01 0.01 1.94"], "nearest_atoms_of_the_slab": ["Ir 0.00 0.00 0.00", "O -2.71 1.56 1.20", "O 2.70 1.56 1.20", "O -0.01 -3.12 1.20", "Ir -1.30 2.41 0.02", "Ir -2.73 -0.08 0.02", "Ir 1.29 2.41 0.02", "Ir -1.44 -2.32 0.02", "Ir 2.73 -0.08 0.02", "Ir 1.43 -2.33 0.02"]}}, "as_the_other_functionals_relaxed_it": {"rev-vdW-DF2": {"lattice_longer_by_percent": 0.6, "bond_from_its_F_to_Ir_ang": 1.95}, "vdW-DF2": {"lattice_longer_by_percent": 4.0, "bond_from_its_F_to_Ir_ang": 2.0}, "RPBE": {"lattice_longer_by_percent": 1.4, "bond_from_its_F_to_Ir_ang": 1.97}}, "orbital_levels_from_the_vacuum_eV": {"about": "An empty level within 1.2 eV of the vacuum is left out.", "r²SCAN+rVV10": {"free_adsorbate": {"highest_filled": -10.74, "lowest_empty": -8.07}}}, "runs_below": "They are those on the slab with its adsorbate, and any that ran out of memory. The references' had like inputs, and are left out with their warnings. The first steps were stopped after six on purpose, which the DFT code can call a failure.", "run_times": ["relaxations with a learned potential, and not DFT (69 atoms): 5 s on one shared H100.", "search for poses with the learned potential PET-MAD-S 1.6.0 and D3 (69 atoms): 222 s on 16 vCPUs (Intel Xeon).", "r²SCAN+rVV10 first steps from several poses in the DFT code, 2 runs (69 atoms): 474 to 805 s each on 8 vCPUs (AMD EPYC).", "r²SCAN+rVV10 forces at displaced structures, for vibrations, in the DFT code (69 atoms): 533 s on 8 vCPUs (AMD EPYC).", "r²SCAN+rVV10 single point (69 atoms): 764 s on 16 vCPUs (AMD EPYC).", "r²SCAN+rVV10 single point (69 atoms): 311 s on 8 vCPUs (AMD EPYC).", "rev-vdW-DF2 relaxation (69 atoms): 544 s on 8 vCPUs (Intel Xeon).", "rev-vdW-DF2 single point (69 atoms): 94 s on 8 vCPUs (AMD EPYC).", "vdW-DF2 relaxation (69 atoms): 359 s on 8 vCPUs (Intel Xeon).", "vdW-DF2 single point (69 atoms): 72 s on 8 vCPUs (AMD EPYC).", "RPBE relaxation (69 atoms): 169 s on 8 vCPUs (Intel Xeon).", "RPBE single point (69 atoms): 65 s on 8 vCPUs (AMD EPYC)."]}